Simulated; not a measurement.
{"formula": "CuAlCr4Se8", "space_group": "F-43m", "property": "effective masses", "method": {"name": "r²SCAN without spin–orbit coupling or phonons, as the bare bands' conductivity masses, averaged over each edge's carriers at 300 K", "program": "The DFT code and BoltzTraP2 26.3.1", "known_error": "We have no test on magnets, whose masses depend strongly on the functional."}, "notes": ["The distance to the next band is the least at one k-point, among the states within 0.1 eV of the edge.", "A density-of-states mass is that of one band with both spins which would hold as many carriers.", "Spin–orbit coupling splits a degenerate valence top, and in our tests on nine cubic crystals made the holes' density-of-states mass 1.8 times lighter.", "The moments are held in their order, which a real crystal may have lost at 300 K. Another order, even of nearly the same energy, can halve or double a heavy mass.", "The remaining notes are on the crystal's structure and ground state.", "r²SCAN can choose the wrong magnetic order, or give one to a crystal that really has none."], "caution": "Some of these results are doubtful; see the notes after them.", "structure": {"cell": {"a": 10.488}, "sites": [["Cu", "4a", 0, 0, 0], ["Al", "4c", 0.25, 0.25, 0.25], ["Cr", "16e", 0.6287, 0.6287, 0.6287], ["Se", "16e", 0.3827, 0.3827, 0.3827], ["Se", "16e", 0.8671, 0.8671, 0.8671]], "relaxed_in": "r²SCAN", "starting_structure": "a calculated one from the Materials Project"}, "values": {"electron_mass_mₑ": 0.32, "electron_density_of_states_mass_mₑ": 0.19, "effective_density_of_conduction_states_at_300_K_per_cm3": 2e+18, "conduction_bottom_at": "Γ", "distance_to_the_next_conduction_band_of_its_spin_eV": 0.72, "distance_to_the_conduction_bottom_of_the_other_spin_eV": 0.17, "hole_mass_mₑ": 2.3, "hole_density_of_states_mass_mₑ": 4.7, "effective_density_of_valence_states_at_300_K_per_cm3": 2.6e+20, "valence_top_at": "Γ", "distance_to_the_next_valence_band_of_its_spin_eV": 0.0, "distance_to_the_valence_top_of_the_other_spin_eV": 0.0}, "ground_state": {"method": "r²SCAN", "program": "dft", "energy_above_hull_meV_per_atom": 0, "magnetic_order": "ferromagnetic"}, "notes_on_the_results": {"notes": ["Three bands of one spin meet at the valence top.", "HSE06 puts a band edge in another valley, so the masses may differ from these.", "The gap of these bands, 0.66 eV, is well under HSE06's, 1.13, but HSE06 can overstate the gaps of such compounds, so either may be the nearer.", "The remaining notes are on the crystal's structure and ground state.", "The gap depends on the magnetic order: on the k-points of the final runs in r²SCAN, an order with opposed spins at +2.2 meV per Cr has a gap about 0.4 eV wider than the given order's.", "Without a U, the gap in r²SCAN of a compound with moments on an open d shell can be several times too narrow."]}, "run_times": {"this_property": ["r²SCAN single point with band energies (14 atoms, 128 k-points, bands at 16 k-points, spin-polarised): 50 s on 4 vCPUs (AMD EPYC).", "r²SCAN single point with band energies, 5 runs (14 atoms, 128 k-points, spin-polarised): from 37 s (bands at 88 k-points) to 1.9 min (bands at 320 k-points) on 16 vCPUs (AMD EPYC), summing to 6.0 min.", "BoltzTraP2, band interpolation and Boltzmann transport (14 atoms, 11 bands, 247 irreducible k-points): 10 s on 4 vCPUs (AMD EPYC).", "Together these used 1.7 vCPU-hours."]}}